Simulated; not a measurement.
{"formula": "C8H14ClN3O4S", "space_group": "P2_1", "property": "band gap", "method": {"name": "HSE06, without phonons or spin–orbit coupling, but for the values that name the coupling", "program": "dft", "known_error": "In our tests on crystals of molecules or rare-gas atoms, HSE06's gap was 2 to 4.6 eV narrower than our G₀W₀'s and 3.8 narrower than one measured band gap, though 0.3 above one edge of absorption."}, "notes": ["Coordinates of k are in the reciprocal axes of the conventional cell."], "structure": {"cell": {"a": 5.172, "b": 16.975, "c": 6.721, "beta": 98.8}, "sites": [["C", "2a", 0.0294, 0, 0.316], ["C", "2a", 0.087, 0.745, 0.4666], ["C", "2a", 0.1571, 0.9933, 0.5327], ["C", "2a", 0.1991, 0.6653, 0.1932], ["C", "2a", 0.3001, 0.7125, 0.597], ["C", "2a", 0.418, 0.0792, 0.7619], ["C", "2a", 0.451, 0.6581, 0.5213], ["C", "2a", 0.4555, 0.499, 0.1923], ["H", "2a", -0.0079, 0.94, 0.2574], ["H", "2a", 0.045, 0.3207, 0.3345], ["H", "2a", 0.0323, 0.9585, 0.6165], ["H", "2a", 0.07, 0.0795, 0.1165], ["H", "2a", 0.1092, 0.2422, 0.8231], ["H", "2a", 0.1615, 0.5282, 0.6859], ["H", "2a", 0.1363, 0.3566, 0.0383], ["H", "2a", 0.1684, 0.8555, 0.9681], ["H", "2a", 0.2279, 0.3165, 0.5814], ["H", "2a", 0.2458, 0.5025, 0.1417], ["H", "2a", 0.3396, 0.73, 0.7533], ["H", "2a", 0.3759, 0.1073, 0.8996], ["H", "2a", 0.3857, 0.1292, 0.3871], ["H", "2a", 0.451, 0.9695, 0.9223], ["O", "2a", 0.0041, 0.872, 0.8872], ["O", "2a", 0.1525, 0.645, 0.0162], ["O", "2a", 0.1856, 0.0426, 0.1978], ["O", "2a", 0.1876, 0.0703, 0.6262], ["N", "2a", 0.048, 0.7195, 0.2725], ["N", "2a", 0.0755, 0.2973, 0.4784], ["N", "2a", 0.4051, 0.6352, 0.3253], ["S", "2a", 0.4799, 0.9484, 0.5687], ["Cl", "2a", 0.4532, 0.3136, 0.8983]], "relaxed_in": "r²SCAN+rVV10", "starting_structure": "a measured one from the Crystallography Open Database"}, "values": {"band_gap_eV": 4.16, "gap_type": "direct", "valence_top_at": "zone-boundary point k = (0.5, 0, 0)", "conduction_bottom_at": "zone-boundary point k = (0.5, 0, 0)", "least_direct_gap_eV": 4.16, "band_gap_with_spin_orbit_eV": 4.16}, "ground_state": {"method": "r²SCAN+rVV10", "program": "dft", "energy_above_hull_meV_per_atom": 186, "band_gap_eV": 3.23, "magnetic_order": "none"}, "notes_on_the_results": {"notes": ["The conduction bands are as low at a point near k = (0.37, 0, −0.17), to within 0.01 eV.", "Spin–orbit coupling doesn't change the gap in r²SCAN on this structure, and so is taken not to change HSE06's."]}, "run_times": {"this_property": ["HSE06 single point with band energies (62 atoms, 10 k-points, bands at 7 k-points): 30 s on 16 vCPUs (AMD EPYC).", "r²SCAN single point, 2 runs (62 atoms): 11 s (18 k-points) and 46 s (72 k-points) on 16 vCPUs (Intel Xeon).", "r²SCAN single point with band energies, 2 runs (62 atoms, 18 k-points): 22 s (bands at 15 k-points) and 38 s (bands at 56 k-points) on 16 vCPUs (Intel Xeon).", "r²SCAN+SOC single point with band energies (62 atoms, 18 k-points, with a search for the band edges over many further k-points): 3.7 min on 16 vCPUs (Intel Xeon).", "Together these used 98 vCPU-minutes.", "Of these, the runs added for a study of the band edges with spin–orbit coupling (methods run: r²SCAN, r²SCAN+SOC) used 90 vCPU-minutes.", "A calculation may also rest on runs that weren't added for it."]}}